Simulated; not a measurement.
{"formula": "K2Ca(CO3)2", "space_group": "R-3m", "property": "the elastic constants, and the bulk, shear and Young's moduli, in a hybrid", "method": {"name": "small strains in a hybrid, starting from the crystal as relaxed in PBE0", "program": "dft", "run_in": "PBE0", "as_run": ["The DFT code strained the relaxed crystal in PBE0. Its stresses are corrected for a coarse k-mesh by runs of r²SCAN."], "by_quantity": ["bulk modulus: PBE0, Hill's mean"], "in_general": "The crystal is strained slightly along each independent direction, in the hybrid that relaxed it and its own magnetic order. Each cell's atoms are relaxed on a coarse k-mesh, and r²SCAN's change of stress on a fine one corrects for that, except in a magnetic or correlated insulator, or where a strain nearly closes r²SCAN's gap. The moduli are Hill's means at 0 K. The DFT code relaxes the crystal and each strained cell's atoms, and gives the stresses. Our own scripts combine them and fit the constants."}, "notes": ["The DFT code strained the relaxed crystal in PBE0. Its stresses are corrected for a coarse k-mesh by runs of r²SCAN."], "caution": "Some of these results are doubtful; see the notes after them.", "values": {"bulk_modulus_in_GPa": 45, "shear_modulus_in_GPa": 23, "Young's_modulus_in_GPa": 60}, "structure": {"cell": {"a": 5.38, "c": 18.441}, "sites": [["K", "6c", 0, 0, 0.209], ["Ca", "3a", 0, 0, 0], ["C", "6c", 0, 0, 0.4114], ["O", "18h", 0.1376, 0.8624, 0.5882]], "relaxed_in": "PBE0", "starting_structure": "a measured one from the Crystallography Open Database"}, "notes_on_the_results": {"notes": ["Elastic constants in GPa (atoms relaxed under strains of about 1%, x along a and y in the plane of a and b): C₁₁ = 117, C₁₂ = 35.0, C₁₃ = 24.4, C₃₃ = 48.5, C₄₄ = 14.3, C₁₄ = −6.9.", "A polycrystal, by Hill's mean: bulk modulus 45.4 GPa, shear modulus 23.4 GPa, Young's modulus 59.9 GPa, Poisson's ratio 0.28. The crystal is so anisotropic that the mean is only a rough guide, since Reuss's and Voigt's bounds put the shear modulus between 19.7 and 27.2 GPa.", "Held at PBE0's lattice and not its own, and with its atoms relaxed, r²SCAN gives a bulk modulus of 46.4 GPa and a shear modulus of 23.5 GPa."]}, "run_times": {"this_calculation": ["r²SCAN relaxation in a fixed cell for the elastic constants, 5 runs (11 atoms, 196 k-points): from 6 s (5 steps) to 10 s (6 steps) on 16 vCPUs, summing to 40 s.", "PBE0 relaxation in a fixed cell for the elastic constants, 4 runs (11 atoms, 25 k-points): from 7 s (4 steps) to 15 s (5 steps) on 16 vCPUs, summing to 43 s.", "r²SCAN single point for the elastic constants, 8 runs (11 atoms): from 4 s (25 k-points) to 8 s (196 k-points) on 4 vCPUs (AMD EPYC), summing to 48 s.", "Together these used 25 vCPU-minutes."]}}